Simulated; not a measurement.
{"formula": "CuAu4Si", "space_group": "P-1", "property": "Mössbauer parameters", "of": {"nucleus": "197Au"}, "method": {"name": "r²SCAN", "program": "dft", "known_error": "Those of linear gold(I) were 11 to 38% too small, and those of square-planar gold(III) up to 1.9 mm/s off, most of all where the measured one is near zero."}, "notes": ["Spin–orbit coupling is left out, which can move the gradients at and beside Au. In our tests it moved some heavy elements' by next to nothing, and Bi's in Bi₂Se₃ by over half.", "Where the asymmetry is near 1, the signs and Vzz's axis say little."], "caution": "The crystal's structure or ground state is in some doubt; see the notes after the results.", "structure": {"cell": {"a": 4.612, "b": 4.917, "c": 9.54, "alpha": 107.23, "beta": 101.92, "gamma": 91.14}, "sites": [["Cu", "2i", 0.1671, 0.2697, 0.3448], ["Au", "2i", 0.1192, 0.7207, 0.185], ["Au", "2i", 0.2539, 0.8255, 0.5058], ["Au", "2i", 0.332, 0.4502, 0.6802], ["Au", "2i", 0.2786, 0.1746, 0.0538], ["Si", "2i", 0.347, 1.0289, 0.7856]], "relaxed_in": "r²SCAN", "starting_structure": "a calculated one from the Alexandria database"}, "values": {"sites": {"Au1": {"isomer_shift_mm_per_s": null, "quadrupole_splitting_mm_per_s": -1.2, "Vzz_1e21_V_per_m2": -11.2, "asymmetry": 0.24, "Vzz_axis": "at 33° to its shortest bond (to Si)"}, "Au2": {"isomer_shift_mm_per_s": null, "quadrupole_splitting_mm_per_s": -0.45, "Vzz_1e21_V_per_m2": -3.84, "asymmetry": 0.82, "Vzz_axis": "at 52° to its shortest bond (to Si)"}, "Au3": {"isomer_shift_mm_per_s": null, "quadrupole_splitting_mm_per_s": 0.9, "Vzz_1e21_V_per_m2": 7.8, "asymmetry": 0.75, "Vzz_axis": "at 85° to its shortest bond (to Si)"}, "Au4": {"isomer_shift_mm_per_s": null, "quadrupole_splitting_mm_per_s": 1.22, "Vzz_1e21_V_per_m2": 11.1, "asymmetry": 0.49, "Vzz_axis": "at 88° to its shortest bond (to Si)"}}}, "ground_state": {"method": "r²SCAN", "program": "dft", "energy_above_hull_meV_per_atom": 36, "magnetic_order": "none"}, "notes_on_the_results": {"notes": ["The parameters are for atoms at rest. Velocities are for the γ ray of 77.3 keV. The splitting has the sign of eQVzz, for the ground level's tabulated quadrupole moment Q of +547 mb (Stone, IAEA, INDC(NDS)-0833, 2021). A site's number counts its element's sites in the structure's order.", "At Au1 the isomer shift comes out as +1.38 mm/s.", "At Au2 the isomer shift comes out as +0.92 mm/s.", "At Au3 the isomer shift comes out as +0.82 mm/s.", "At Au4 the isomer shift comes out as +1.48 mm/s.", "By Löwdin's projections in the DFT code, Au1's d orbitals hold 9.67 electrons, and dxy + dx²−y² − (dxz + dyz)/2 − dz² is +0.05, with z along the axis of Vzz; Au3's d orbitals hold 9.69 electrons, and dxy + dx²−y² − (dxz + dyz)/2 − dz² is −0.06, with z along the axis of Vzz; Au4's d orbitals hold 9.69 electrons, and dxy + dx²−y² − (dxz + dyz)/2 − dz² is −0.10, with z along the axis of Vzz. These counts move charge from anions to cations, so they compare only between sites with like neighbours, and to about 0.03 electron. A positive imbalance makes Vzz more positive, but uneven p orbitals, which aren't counted, often outweigh it.", "The isomer shift is against a source in Pt, from the density at the nucleus by a straight line that is fitted to the measured shifts of 12 sites. It misses those by nearly a fifth of their range, so the shift isn't given as a value.", "The remaining notes are on the crystal's structure and ground state.", "The crystal's relaxation moved far from the starting structure."]}, "run_times": {"this_property": ["r²SCAN single point with electric field gradients (12 atoms, 1,056 k-points): 98 s on 16 vCPUs (Intel Xeon).", "r²SCAN single point with electric field gradients on a coarser k-mesh as a check (12 atoms, 528 k-points): 34 s on 16 vCPUs (Intel Xeon).", "r²SCAN single point (12 atoms, 528 k-points): 36 s on 16 vCPUs (AMD EPYC).", "Together these used 45 vCPU-minutes."]}}